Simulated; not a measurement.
{"formula": "K3Np2O7", "space_group": "P-1", "property": "Bader charges", "method": {"name": "r²SCAN+U (U = 1 eV on Np), with Bader's analysis of the density", "program": "our DFT code", "known_error": "In our tests on over 100 crystals, our DFT code's and VASP's mean charges of an element differed by 0.01 e in the median, and by about 0.3 e at most, in perchlorates, where our DFT code's match a calculation with all the electrons."}, "notes": ["Sites are numbered by element in the order of the structure's list, and are given only where an element's atoms differ by 0.05 e or more.", "A Bader charge is not an oxidation state: in a salt it's usually smaller, and in an alloy it also counts how the atoms share the space.", "Our own script averages the atoms' charges, and gives any maximum of the density on a bond between two like atoms of a non-metal or metalloid to those atoms.", "The values leave out spin–orbit coupling.", "The remaining notes are on the crystal's structure and ground state.", "The ground state's moments on neptunium are the spins alone, without the orbital moments that spin–orbit coupling brings. The real moments on neptunium, and their order, may be quite different, or they may vanish.", "With spin–orbit coupling a gap in r²SCAN+U is usually too narrow, so it needn't be nearer the real one than the gap without.", "r²SCAN+U can choose the wrong magnetic order, or give one to a crystal that really has none.", "With a U, an order of the f orbitals can distort a crystal far more than it really does."], "values": {"mean_charges_e": {"K": 0.86, "Np": 2.75, "O": -1.15}, "charges_of_unlike_sites_e": {"Np1": 2.68, "Np2": 2.81, "O1": -1.11, "O2": -1.18, "O3": -1.18, "O4": -1.13, "O5": -1.18, "O6": -1.18, "O7": -1.12}, "mean_basin_volumes_Å3": {"K": 19.5, "Np": 14.6, "O": 16.1}}, "structure": {"cell": {"a": 6.091, "b": 6.093, "c": 11.276, "alpha": 89.87, "beta": 74.49, "gamma": 89.97}, "sites": [["K", "2i", 0.0592, 0.2487, 0.3793], ["K", "2i", 0.2506, 0.2504, 0], ["K", "2i", 0.438, 0.2491, 0.6204], ["Np", "2i", 0.1526, 0.7503, 0.1946], ["Np", "2i", 0.3484, 0.7496, 0.8035], ["O", "2i", 0.0574, 0.7543, 0.371], ["O", "2i", 0.1042, 0.9897, 0.8106], ["O", "2i", 0.1065, 0.5102, 0.8096], ["O", "2i", 0.2518, 0.7471, 0.0085], ["O", "2i", 0.4117, 0.4907, 0.194], ["O", "2i", 0.414, 0.0115, 0.1927], ["O", "2i", 0.4339, 0.7511, 0.6232]], "relaxed_in": "r²SCAN+U (U = 1 eV on Np)", "starting_structure": "a calculated one from the Alexandria database"}, "ground_state": {"method": "r²SCAN+U", "program": "our DFT code", "energy_above_hull_meV_per_atom": 32, "magnetic_order": "antiferromagnetic"}, "notes_on_the_results": {"notes": ["The remaining notes are on the crystal's structure and ground state.", "The crystal's structure is within 0.1 Å of space group Cmcm.", "The crystal's relaxation began in space group I4/mmm with 12 atoms in the primitive cell, and didn't keep that symmetry."]}, "run_times": {"this_property": ["Our DFT code, r²SCAN+U single point with Bader charges (24 atoms, 96 k-points, spin-polarised): 4.9 min on 16 vCPUs (Intel Xeon)."]}}